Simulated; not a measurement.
{"formula": "KRuP", "space_group": "P4/nmm", "property": "plasma frequency and Fermi velocity", "method": {"name": "r²SCAN+rVV10", "program": "The DFT code and BoltzTraP2 26.3.1", "known_error": "In our tests on 28 metals, its plasma frequencies missed the measured ones by 13% in the median and were mostly too high, most of all in the magnets Fe and FeSn, at 1.7 and 2.6 times the measured."}, "notes": ["BoltzTraP2 interpolated the bands from 135 irreducible k-points. The sums over the Fermi surface are at 300 K, without spin–orbit coupling. The plasma frequency is Drude's, unscreened. All electrons are taken to have one mean free path λ, which isn't calculated. Correlations that make electrons heavier are left out."], "structure": {"origin_choice": 2, "cell": {"a": 4.017, "c": 10.07}, "sites": [["K", "2c", 0.25, 0.25, 0.2844], ["Ru", "2a", 0.75, 0.25, 0], ["P", "2c", 0.25, 0.25, 0.8865]], "relaxed_in": "r²SCAN+rVV10", "starting_structure": "a calculated one, made by putting other elements into a structure from the Materials Project or the Crystallography Open Database and relaxing it with the learned potential PET-OMat"}, "values": {"plasma_frequency_eV": 2.61, "rms_fermi_velocity_1e5_m_per_s": 4.54, "resistivity_times_mean_free_path_1e-16_ohm_m2": 34.5, "lowest_plasma_frequency_eV": 1.78, "highest_plasma_frequency_eV": 2.94, "resistivity_times_mean_free_path_along_best_axis_1e-16_ohm_m2": 29.7, "resistivity_times_mean_free_path_along_worst_axis_1e-16_ohm_m2": 51.4}, "ground_state": {"method": "r²SCAN+rVV10", "program": "dft", "energy_above_hull_meV_per_atom": 0, "magnetic_order": "none"}, "notes_on_the_results": {"notes": ["The plasma frequency is 2.94 eV in the ab plane and 1.78 along c, with a root mean square of 2.61. On their own k-mesh, these sums have 0.34 states per eV and atom at the Fermi level.", "The resistivity times λ is 29.7 × 10⁻¹⁶ Ω m² in the ab plane and 51.4 along c, with a harmonic mean of 34.5."]}, "run_times": {"this_property": ["r²SCAN+rVV10 single point with band energies (6 atoms, 294 k-points, bands at 56 k-points): 22 s on 4 vCPUs (Intel Xeon).", "r²SCAN+rVV10 single point with band energies, 2 runs (6 atoms, 294 k-points): 8 s (bands at 320 k-points) and 10 s (bands at 135 k-points) on 16 vCPUs (Intel Xeon).", "BoltzTraP2, band interpolation and Boltzmann transport, 2 runs (6 atoms, 5 bands): 4 s (135 irreducible k-points) and 5 s (56 irreducible k-points) on 4 vCPUs (Intel Xeon).", "Together these used 6.9 vCPU-minutes."]}}